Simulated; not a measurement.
{"material": "amorphous Ta₀.₇La₀.₃O₂.₂ on monolayer WSe₂", "family": "amorphous insulators on monolayer channels", "design": {"channel": "WSe2", "host": "Ta", "guest": "La", "share": 0.3, "nitrogen": 0}, "what": "one periodic stack of amorphous Ta₀.₇La₀.₃O₂.₂ and monolayer WSe₂, with two interfaces", "formula": "La11Ta25W12H8O83Se24", "method": "A stack is periodic, with one perfect trigonal prismatic sheet of 12 formula units between the two faces of a film of the insulator. The film was melted and quenched alone by the learned potential PET-MAD, with every mass set to 25 u, and four hydrogens on each face, which extra anions balance (two H₂O in an oxide). Restraints kept it within 21 Å, the anions apart, and each hydrogen on an anion near its face. That potential, with D3's dispersion, laid the sheet on the film and set the stack's height. Then r²SCAN+rVV10 relaxed its atoms for up to about eight steps at Γ, and r²SCAN at one other k-point lined up the sheet and the film's middle by the potentials at their atoms. The insulator's edges are medians over 6 cells of the glass alone, which PET-MAD quenched and r²SCAN relaxed. They are from PBE0 with 1/ε∞ of exact exchange, in one snapshot of PET-MAD's zero-point and 300 K vibrations. The sheet is cut from the 2H crystal, as r²SCAN+rVV10 relaxes that. Its edges are the free sheet's in HSE06, each moved as spin–orbit coupling moves r²SCAN's. The code is our DFT code, but for the crystal, the spin–orbit shifts and the glass's ε∞, which are VASP's.", "check_against_measurements": {"summary": "This method failed its check, against 20 barriers for holes by photoemission on MoS₂ and WS₂ of one or more layers. A change of insulator was 1.31 eV off (root mean square), where 0.5 was allowed and predicting no change gives 1.28. The values were 1.0 eV off, and the worst, one each of TiO₂ and ZnO, 2.5 eV. Three changes of channel on silica were 0.95 eV off, against 0.57. Six conduction edges by internal photoemission were from 0.4 eV too low to 1.4 eV too high. These figures are from before hydrogen was tethered to the anions in the melt. The channel's gap, which the barrier for electrons subtracts, is unchecked, as are the density, the permittivity and the bonds.", "properties": {}}, "caveats": ["The barriers rest on the dipoles of the film's faces, which the potential and the assumed amount of hydrogen set, and the standard errors leave that out. The potential feels no long-range field, and nothing keeps a film unpolarised. So a stack's barriers are for the film's middle, between faces whose own can differ by 2 eV. An insulator that is grown on a sheet may meet it quite differently, and its screening of the sheet's gap isn't included.", "A stack has a gap if r²SCAN gives it over 0.3 eV at its one k-point. The others are averaged in, and the mean is unsound if they are the majority.", "By our own rule, a cell is partly crystallised if its cations' strongest Bragg peak is over half a perfect crystal's. Glassy ones have 0.15 to 0.4 of it, and some lie between.", "The hybrid's gaps of these glasses can miss those of real films by about 2 eV either way. Silica's is 9.9 eV against a measured 8.9 (Afanas'ev and Stesmans, 2000).", "The quick quench leaves defects in some films, such as molecules of water, or silicon with under four anions."], "this_stack": {"electron_barrier_ev": 1.196, "hole_barrier_ev": 2.77, "r2scan_gap_at_one_k_point_ev": 2.319}, "mean_of_all_stacks": {"electron_barrier_ev": 1.087, "hole_barrier_ev": 2.877, "percent_with_a_gap": 100.0}, "partly_crystallised": false, "strongest_bragg_peak_of_the_cations": 0.264, "closest_pair_across_without_hydrogen": {"atoms": "Se–O", "angstrom": 3.24}, "hydrogens_on_no_anion": 0, "oxygens_with_two_or_more_hydrogens": 2, "quench_ps": 13.8, "structure_from_learned_potential": {"lattice_angstrom": [[11.424, 0.0, 0.0], [-5.712, 9.894, 0.0], [0.0, 0.0, 28.364]], "sites_fractional": [["W", 0.1553, 0.6638, 0.0588], ["Se", 0.8198, 0.3298, 0.0015], ["Se", 0.8212, 0.3303, 0.1178], ["W", 0.3212, 0.9969, 0.0587], ["Se", 0.9877, 0.6631, 0.0004], ["Se", 0.9889, 0.6645, 0.1173], ["W", 0.1549, 0.1637, 0.0586], ["Se", 0.8214, 0.8303, 0.0001], ["Se", 0.8212, 0.8306, 0.1171], ["W", 0.3212, 0.4969, 0.0587], ["Se", 0.9878, 0.164, 0.0001], ["Se", 0.988, 0.1632, 0.1173], ["W", 0.4879, 0.8303, 0.0587], ["Se", 0.154, 0.4965, 0.0002], ["Se", 0.155, 0.4974, 0.1176], ["W", 0.4868, 0.3292, 0.0588], ["Se", 0.1548, 0.9969, 0.9999], ["Se", 0.1546, 0.9971, 0.1174], ["W", 0.6543, 0.6642, 0.0587], ["Se", 0.3215, 0.3304, 0.9999], ["Se", 0.3208, 0.3302, 0.1174], ["W", 0.8211, 0.9971, 0.0586], ["Se", 0.488, 0.6637, 0.0], ["Se", 0.4878, 0.6638, 0.1174], ["W", 0.6535, 0.1625, 0.0594], ["Se", 0.3215, 0.8304, 0.0], ["Se", 0.3214, 0.8304, 0.1175], ["W", 0.8213, 0.4971, 0.0592], ["Se", 0.4882, 0.1633, 0.0002], ["Se", 0.4869, 0.1631, 0.1178], ["W", 0.9884, 0.8309, 0.0587], ["Se", 0.6548, 0.4968, 0.0005], ["Se", 0.6531, 0.4966, 0.1169], ["W", 0.9881, 0.3303, 0.0592], ["Se", 0.6545, 0.9972, 0.0001], ["Se", 0.6545, 0.9961, 0.1176], ["Ta", 0.2591, 0.4779, 0.7026], ["Ta", 0.808, 0.2314, 0.8448], ["O", 0.9927, 0.8383, 0.553], ["O", 0.8868, 0.5253, 0.4001], ["Ta", 0.1378, 0.215, 0.6077], ["O", 0.7738, 0.1998, 0.5368], ["O", 0.3544, 0.3565, 0.5864], ["Ta", 0.9818, 0.7271, 0.3927], ["La", 0.8833, 0.8565, 0.6282], ["O", 0.8202, 0.3738, 0.7087], ["O", 0.7367, 0.5382, 0.4785], ["O", 0.6458, 0.2294, 0.3224], ["O", 0.4426, 0.8971, 0.6992], ["O", 0.7393, 0.6547, 0.5764], ["O", 0.6073, 0.2773, 0.4482], ["O", 0.1204, 0.3339, 0.6479], ["O", 0.2012, 0.7388, 0.594], ["La", 0.2833, 0.9333, 0.6368], ["Ta", 0.4002, 0.2082, 0.5652], ["O", 0.356, 0.1366, 0.6962], ["O", 0.7816, 0.2473, 0.3963], ["O", 0.2909, 0.4273, 0.4596], ["O", 0.7828, 0.0737, 0.335], ["O", 0.6199, 0.4192, 0.7446], ["O", 0.1425, 0.1696, 0.3461], ["Ta", 0.4593, 0.103, 0.4552], ["O", 0.887, 0.1153, 0.8664], ["O", 0.2747, 0.9323, 0.4594], ["O", 0.1131, 0.2624, 0.5441], ["O", 0.0938, 0.051, 0.488], ["O", 0.4041, 0.6017, 0.7394], ["Ta", 0.1567, 0.4124, 0.4969], ["O", 0.1641, 0.754, 0.382], ["La", 0.6267, 0.6522, 0.725], ["La", 0.3069, 0.7392, 0.4447], ["O", 0.8443, 0.0116, 0.4266], ["Ta", 0.2137, 0.0682, 0.3691], ["O", 0.2861, 0.3262, 0.7136], ["O", 0.8469, 0.174, 0.7855], ["O", 0.9902, 0.2763, 0.4653], ["O", 0.5321, 0.6316, 0.2862], ["Ta", 0.5677, 0.744, 0.5198], ["O", 0.9558, 0.7279, 0.3301], ["O", 0.8147, 0.3891, 0.8133], ["La", 0.7744, 0.703, 0.2836], ["O", 0.8038, 0.6579, 0.2141], ["O", 0.5468, 0.7599, 0.4493], ["O", 0.3893, 0.2065, 0.499], ["O", 0.3319, 0.1994, 0.784], ["O", 0.0383, 0.1266, 0.7653], ["Ta", 0.2905, 0.8205, 0.3261], ["O", 0.7614, 0.8091, 0.4929], ["La", 0.5507, 0.9505, 0.7801], ["O", 0.2422, 0.1236, 0.6085], ["La", 0.5037, 0.4217, 0.4509], ["Ta", 0.8907, 0.0277, 0.8115], ["O", 0.3635, 0.1718, 0.4072], ["Ta", 0.3188, 0.6764, 0.5888], ["O", 0.0071, 0.627, 0.7479], ["O", 0.9795, 0.9327, 0.8326], ["Ta", 0.6273, 0.0752, 0.3505], ["O", 0.4845, 0.5211, 0.3804], ["O", 0.5291, 0.5629, 0.5146], ["O", 0.1037, 0.4315, 0.7332], ["O", 0.3464, 0.6943, 0.3583], ["O", 0.0683, 0.9296, 0.3993], ["Ta", 0.8147, 0.3882, 0.352], ["O", 0.6488, 0.8017, 0.6595], ["O", 0.8109, 0.6466, 0.7618], ["La", 0.9054, 0.074, 0.5138], ["O", 0.7082, 0.0949, 0.6279], ["O", 0.707, 0.0199, 0.7159], ["O", 0.5577, 0.1465, 0.7643], ["Ta", 0.7334, 0.828, 0.4254], ["Ta", 0.8554, 0.6564, 0.5236], ["O", 0.5745, 0.3763, 0.5647], ["Ta", 0.4886, 0.6555, 0.3453], ["O", 0.5679, 0.5232, 0.6539], ["O", 0.4698, 0.887, 0.6051], ["La", 0.8338, 0.3836, 0.4788], ["O", 0.5174, 0.0449, 0.5071], ["O", 0.9595, 0.0699, 0.5961], ["O", 0.402, 0.7484, 0.5204], ["O", 0.0032, 0.7486, 0.4712], ["O", 0.1377, 0.946, 0.7508], ["Ta", 0.5939, 0.9292, 0.6638], ["O", 0.6497, 0.8116, 0.3625], ["O", 0.8067, 0.7256, 0.4041], ["Ta", 0.1351, 0.9245, 0.5047], ["Ta", 0.8226, 0.4799, 0.7575], ["O", 0.2167, 0.7359, 0.2747], ["O", 0.4874, 0.937, 0.3149], ["La", 0.9064, 0.2313, 0.7024], ["O", 0.9004, 0.3426, 0.8986], ["O", 0.5007, 0.6668, 0.5845], ["O", 0.6348, 0.1042, 0.8525], ["O", 0.7209, 0.8872, 0.7983], ["O", 0.5145, 0.015, 0.4077], ["O", 0.3018, 0.6022, 0.6503], ["O", 0.1211, 0.5436, 0.4698], ["O", 0.8629, 0.8373, 0.7101], ["O", 0.0849, 0.0925, 0.6734], ["O", 0.8934, 0.9594, 0.2877], ["O", 0.2674, 0.9833, 0.3247], ["O", 0.2155, 0.5163, 0.5549], ["Ta", 0.1826, 0.1351, 0.7294], ["O", 0.039, 0.7937, 0.6663], ["Ta", 0.9879, 0.7838, 0.7292], ["O", 0.7274, 0.478, 0.3152], ["Ta", 0.5438, 0.5164, 0.5904], ["O", 0.2885, 0.825, 0.7924], ["Ta", 0.6189, 0.0664, 0.5664], ["La", 0.978, 0.2176, 0.3809], ["O", 0.2724, 0.9923, 0.5507], ["O", 0.9607, 0.3891, 0.329], ["O", 0.6706, 0.9309, 0.5465], ["O", 0.4993, 0.1333, 0.5948], ["Ta", 0.4748, 0.2364, 0.7453], ["O", 0.9081, 0.5398, 0.5417], ["H", 0.8434, 0.9999, 0.3031], ["H", 0.6443, 0.4062, 0.3021], ["H", 0.8002, 0.6024, 0.1881], ["H", 0.988, 0.0241, 0.2922], ["H", 0.0753, 0.9666, 0.8325], ["H", 0.9394, 0.3119, 0.9221], ["H", 0.2488, 0.879, 0.7822], ["H", 0.2278, 0.7361, 0.7796]]}, "structure_after_r2scan": {"lattice_angstrom": [[11.424, 0.0, 0.0], [-5.712, 9.894, 0.0], [0.0, 0.0, 28.364]], "sites_fractional": [["W", 0.1472, 0.6462, 0.0447], ["Se", 0.8122, 0.3126, 0.9861], ["Se", 0.8133, 0.3125, 0.1038], ["W", 0.3133, 0.9791, 0.0447], ["Se", 0.9798, 0.6456, 0.986], ["Se", 0.9806, 0.6462, 0.1035], ["W", 0.1473, 0.1462, 0.0447], ["Se", 0.8133, 0.8127, 0.9856], ["Se", 0.8136, 0.8131, 0.1034], ["W", 0.3134, 0.4794, 0.0448], ["Se", 0.9804, 0.1461, 0.986], ["Se", 0.98, 0.1459, 0.1034], ["W", 0.4802, 0.8129, 0.0447], ["Se", 0.1469, 0.4796, 0.9859], ["Se", 0.1468, 0.4795, 0.1037], ["W", 0.4801, 0.3128, 0.0447], ["Se", 0.147, 0.9795, 0.9857], ["Se", 0.1466, 0.9792, 0.1036], ["W", 0.647, 0.6462, 0.0447], ["Se", 0.3137, 0.313, 0.9858], ["Se", 0.3135, 0.3127, 0.1036], ["W", 0.813, 0.9791, 0.0445], ["Se", 0.4801, 0.6461, 0.9859], ["Se", 0.4804, 0.6462, 0.1036], ["W", 0.6466, 0.1458, 0.0449], ["Se", 0.3136, 0.8127, 0.9858], ["Se", 0.3137, 0.8127, 0.1036], ["W", 0.813, 0.4791, 0.0449], ["Se", 0.4802, 0.146, 0.9859], ["Se", 0.4797, 0.1459, 0.1036], ["W", 0.9801, 0.8131, 0.0445], ["Se", 0.6469, 0.4793, 0.9859], ["Se", 0.6463, 0.4793, 0.1037], ["W", 0.9798, 0.3131, 0.0448], ["Se", 0.6466, 0.9796, 0.9857], ["Se", 0.6469, 0.979, 0.1036], ["Ta", 0.2525, 0.4926, 0.7098], ["Ta", 0.8419, 0.2134, 0.8341], ["O", 0.9859, 0.8524, 0.558], ["O", 0.8783, 0.5299, 0.4047], ["Ta", 0.1417, 0.2254, 0.6156], ["O", 0.7721, 0.2085, 0.5432], ["O", 0.3512, 0.3616, 0.5929], ["Ta", 0.9761, 0.7326, 0.3978], ["La", 0.8772, 0.8665, 0.6376], ["O", 0.8348, 0.4034, 0.7032], ["O", 0.7354, 0.5488, 0.484], ["O", 0.6511, 0.2228, 0.3272], ["O", 0.4285, 0.8946, 0.7041], ["O", 0.7352, 0.6644, 0.5832], ["O", 0.6076, 0.2867, 0.4524], ["O", 0.126, 0.3511, 0.6527], ["O", 0.1972, 0.7502, 0.6043], ["La", 0.2778, 0.944, 0.6493], ["Ta", 0.3987, 0.2119, 0.5715], ["O", 0.3904, 0.1797, 0.6971], ["O", 0.7803, 0.2464, 0.4029], ["O", 0.2894, 0.438, 0.4667], ["O", 0.7954, 0.0828, 0.3389], ["O", 0.643, 0.4231, 0.7603], ["O", 0.1434, 0.1767, 0.3523], ["Ta", 0.4594, 0.1113, 0.4592], ["O", 0.8862, 0.0576, 0.8512], ["O", 0.2739, 0.941, 0.4648], ["O", 0.1111, 0.2695, 0.551], ["O", 0.0968, 0.0632, 0.4926], ["O", 0.3948, 0.6212, 0.7478], ["Ta", 0.1538, 0.419, 0.5045], ["O", 0.1584, 0.7573, 0.3879], ["La", 0.6115, 0.6484, 0.7342], ["La", 0.3021, 0.7441, 0.4512], ["O", 0.845, 0.021, 0.4352], ["Ta", 0.2131, 0.0741, 0.3747], ["O", 0.2947, 0.3529, 0.7211], ["O", 0.8776, 0.1555, 0.7739], ["O", 0.9884, 0.2845, 0.4727], ["O", 0.5557, 0.668, 0.2937], ["Ta", 0.5631, 0.7485, 0.5272], ["O", 0.9514, 0.735, 0.3354], ["O", 0.8438, 0.3732, 0.8053], ["La", 0.7775, 0.6955, 0.282], ["O", 0.7948, 0.6267, 0.2149], ["O", 0.5422, 0.7662, 0.4582], ["O", 0.3928, 0.2159, 0.5051], ["O", 0.3541, 0.2164, 0.7874], ["O", 0.0796, 0.121, 0.7775], ["Ta", 0.2882, 0.8259, 0.332], ["O", 0.7571, 0.8118, 0.4998], ["La", 0.5294, 0.9277, 0.7858], ["O", 0.2419, 0.129, 0.615], ["La", 0.5031, 0.4313, 0.457], ["Ta", 0.8836, 0.9878, 0.7927], ["O", 0.3616, 0.1794, 0.4135], ["Ta", 0.3129, 0.6867, 0.5955], ["O", 0.0246, 0.6544, 0.7601], ["O", 0.9679, 0.8684, 0.8091], ["Ta", 0.633, 0.07, 0.3563], ["O", 0.502, 0.5528, 0.3877], ["O", 0.5248, 0.5668, 0.5221], ["O", 0.0887, 0.4372, 0.7361], ["O", 0.3394, 0.6958, 0.3646], ["O", 0.0686, 0.9349, 0.405], ["Ta", 0.812, 0.3866, 0.3581], ["O", 0.65, 0.8111, 0.6706], ["O", 0.8153, 0.6494, 0.7466], ["La", 0.906, 0.081, 0.5214], ["O", 0.7052, 0.097, 0.6325], ["O", 0.6904, 0.0383, 0.7188], ["O", 0.5487, 0.1278, 0.7708], ["Ta", 0.7304, 0.838, 0.4332], ["Ta", 0.8513, 0.6676, 0.5299], ["O", 0.5722, 0.383, 0.572], ["Ta", 0.4966, 0.6809, 0.3518], ["O", 0.5645, 0.5291, 0.661], ["O", 0.4657, 0.8949, 0.6105], ["La", 0.833, 0.3942, 0.485], ["O", 0.5167, 0.0524, 0.5118], ["O", 0.9578, 0.0811, 0.6056], ["O", 0.3966, 0.7543, 0.5278], ["O", 0.9992, 0.7567, 0.4771], ["O", 0.1831, 0.9653, 0.7402], ["Ta", 0.5841, 0.9317, 0.6695], ["O", 0.6374, 0.8463, 0.3749], ["O", 0.8049, 0.7413, 0.4078], ["Ta", 0.1328, 0.9335, 0.5102], ["Ta", 0.8456, 0.4919, 0.7574], ["O", 0.2128, 0.7421, 0.2809], ["O", 0.4868, 0.9359, 0.3209], ["La", 0.8995, 0.2428, 0.6947], ["O", 0.9497, 0.3086, 0.8868], ["O", 0.4959, 0.6727, 0.5919], ["O", 0.6689, 0.0968, 0.8468], ["O", 0.6957, 0.8549, 0.7875], ["O", 0.513, 0.0215, 0.4129], ["O", 0.3035, 0.6154, 0.6568], ["O", 0.1165, 0.5506, 0.4772], ["O", 0.8908, 0.8931, 0.7252], ["O", 0.0985, 0.1199, 0.6801], ["O", 0.8865, 0.9526, 0.2875], ["O", 0.2673, 0.9887, 0.3306], ["O", 0.2068, 0.5247, 0.5625], ["Ta", 0.2109, 0.1584, 0.7339], ["O", 0.0234, 0.8014, 0.672], ["Ta", 0.0001, 0.8066, 0.7373], ["O", 0.7363, 0.4728, 0.3143], ["Ta", 0.54, 0.5215, 0.5974], ["O", 0.2758, 0.8329, 0.8031], ["Ta", 0.6151, 0.0718, 0.571], ["La", 0.9812, 0.2254, 0.3876], ["O", 0.2688, 0.9993, 0.5563], ["O", 0.9633, 0.3948, 0.3377], ["O", 0.669, 0.9368, 0.5527], ["O", 0.4995, 0.1393, 0.6006], ["Ta", 0.4979, 0.2447, 0.7514], ["O", 0.9047, 0.5508, 0.5477], ["H", 0.8444, 0.9983, 0.3048], ["H", 0.6797, 0.4049, 0.2913], ["H", 0.8334, 0.6384, 0.1839], ["H", 0.9817, 0.0183, 0.2864], ["H", 0.0421, 0.9114, 0.8311], ["H", 0.9939, 0.2775, 0.9081], ["H", 0.2529, 0.8907, 0.7844], ["H", 0.2038, 0.7434, 0.7945]]}, "definitions": "The barrier for holes is the channel's valence edge less the insulator's, and that for electrons is the insulator's conduction edge less the channel's. By our own rule, the glass's valence edge passes over one filled level for every 20 anions, which in oxides usually puts it 0.2 to 0.7 eV under the highest, and with nitrogen can put it further. Its conduction edge passes over up to as many empty levels that are spread over fewer than ten atoms.", "run_times": ["r²SCAN and HSE06 on the channel in our DFT code, 2 runs (3 to 12 atoms): 24 to 45 s each on 16 vCPUs (AMD EPYC, Intel Xeon).", "melt, quench and vibrations of the glass with PET-MAD, 6 runs (96 atoms): 793 to 2,011 s each on 4 vCPUs (AMD EPYC, Intel Xeon).", "r²SCAN relaxation of the glass in our DFT code, 6 runs (96 atoms): 142 to 574 s each on 16 vCPUs (AMD EPYC, Intel Xeon).", "levels of the glass in our DFT code, once with HSE06 and twice with dielectric-dependent PBE0, 6 runs (96 atoms): 222 to 411 s each on 16 vCPUs (AMD EPYC, Intel Xeon).", "melt and quench of the film with PET-MAD, 16 runs (127 atoms): 1,519 to 6,025 s each on 4 vCPUs (AMD EPYC).", "relaxation of the sheet on the film with PET-MAD and D3, 16 runs (163 atoms): 320 to 909 s each on 4 vCPUs (AMD EPYC).", "r²SCAN+rVV10 relaxation of the stack in our DFT code, 16 runs (163 atoms): 74 to 170 s each on 16 vCPUs (AMD EPYC, Intel Xeon)."]}